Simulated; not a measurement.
{"material": "amorphous Ti₅₁Mg₄₉ oxide", "nominal_atomic_percent": {"Mg": 19.52, "O": 60.16, "Ti": 20.32}, "how_its_cells_were_made": "The learned potential PET-MAD-S 1.6 cooled 6 melts of about 98 atoms (starting temperature 2900 to 3200 K) at 65 to 70 K/ps, with its pressure corrected to DFT's, to 45% of their starting temperature, and then to 300 K in a few ps. VASP, in r²SCAN+rVV10 without spin, then relaxed each glass's atoms and volume at 0 K. Springs kept the hot anions from pairing. So fast a quench leaves more disorder than a real glass has, and the composition may really crystallise or unmix.", "cell": "Number 2 of 6. One cell's values scatter about the glass's.", "atoms_in_the_cell": {"Mg": 19, "O": 59, "Ti": 20}, "structure": {"method": "A learned potential's quench, last relaxed in r²SCAN+rVV10 by our DFT code.", "cubic_cell_side_angstrom": 10.222, "positions_angstrom": {"Mg": [[9.11, 6.15, 4.81], [8.23, 9.77, 8.23], [7.31, 4.72, 9.74], [5.24, 0.58, 2.12], [8.52, 7.51, 0.17], [2.6, 8.45, 0.99], [4.55, 6.11, 6.79], [7.63, 10.19, 3.19], [9.55, 8.15, 2.84], [9.43, 3.26, 5.09], [7.48, 6.99, 7.4], [3.18, 0.55, 5.04], [6.75, 3.19, 3.74], [0.86, 3.15, 0.26], [7.7, 1.83, 0.91], [1.62, 3.6, 3.45], [1.44, 5.99, 1.74], [0.92, 7.83, 8.56], [6.87, 4.2, 6.81]], "O": [[0.86, 6.22, 7.25], [2.95, 6.36, 5.32], [1.81, 6.8, 10.16], [1.29, 1.58, 1.44], [0.86, 1.63, 9.03], [9.2, 0.86, 1.76], [5.92, 7.41, 6.22], [8.82, 8.4, 6.76], [6.14, 5.6, 8.28], [8.4, 4.35, 3.69], [2.74, 1.54, 6.71], [3.76, 1.46, 9.24], [6.78, 8.31, 8.84], [3.0, 4.4, 7.43], [2.77, 3.71, 0.12], [8.39, 5.45, 6.43], [6.44, 0.63, 7.91], [3.03, 4.83, 2.61], [9.33, 0.75, 6.8], [5.98, 0.61, 0.15], [1.31, 9.27, 7.1], [0.55, 4.93, 4.65], [5.45, 2.84, 7.41], [1.62, 9.9, 4.27], [7.48, 2.62, 5.56], [8.39, 3.72, 0.82], [3.83, 8.93, 5.02], [0.44, 2.14, 4.0], [8.31, 3.54, 8.31], [0.6, 4.18, 1.91], [9.3, 9.86, 4.11], [5.19, 4.61, 5.57], [5.89, 9.12, 2.98], [6.75, 6.4, 0.77], [8.7, 6.19, 8.98], [8.71, 1.11, 9.48], [0.18, 3.46, 6.84], [6.67, 9.96, 5.24], [9.66, 8.88, 9.45], [5.46, 4.32, 2.83], [9.64, 6.5, 1.73], [4.04, 2.2, 1.83], [4.79, 1.72, 5.14], [7.83, 7.21, 3.75], [4.2, 5.59, 0.34], [5.14, 6.84, 3.63], [6.79, 1.62, 2.66], [3.45, 10.04, 1.8], [1.99, 9.81, 9.8], [4.01, 9.49, 7.89], [0.35, 7.7, 4.73], [0.61, 9.27, 1.71], [0.73, 4.6, 9.21], [5.81, 3.37, 0.03], [4.62, 8.33, 0.12], [2.31, 7.46, 2.74], [3.72, 6.67, 8.42], [7.95, 8.68, 1.65], [2.86, 3.72, 4.95]], "Ti": [[2.18, 8.01, 4.38], [0.01, 0.13, 0.23], [2.91, 1.13, 0.77], [5.42, 9.48, 9.15], [6.71, 7.51, 2.36], [6.33, 1.29, 6.1], [3.82, 3.06, 6.36], [5.47, 2.04, 9.1], [4.27, 3.97, 1.37], [9.63, 2.09, 7.99], [2.49, 0.21, 8.05], [5.22, 6.68, 9.57], [4.34, 5.25, 3.98], [0.38, 0.62, 3.05], [9.61, 5.01, 7.94], [2.56, 5.3, 9.27], [1.69, 5.11, 6.03], [9.11, 4.74, 2.07], [5.55, 8.43, 4.83], [10.0, 9.33, 5.86]]}}, "density": {"method": "The volume that VASP's r²SCAN+rVV10 gave after the learned potential's quench.", "known_error": "It was 4% from the measured density (root mean square) in 45 oxide glasses and dense films.", "g_per_cm3": 3.67}, "thermal_conductivity": {"method": "Calculated by the harmonic theory of Allen and Feldman, in r²SCAN+rVV10 without spin, by our plane-wave PAW DFT code. That relaxed the cell's atoms again at its volume, to 0.003 eV/Å, and found its force constants by perturbation theory, at 500 eV and Γ. They were interpolated to 4×4×4 wavevectors, with the long-ranged forces of the Born charges. A mode's diffusivity sums its couplings to the others by the heat flux, and we gave that sum's delta function a Gaussian's standard deviation of 1.3 meV, which is four spacings of the lower half of the modes. The modes have Bose–Einstein statistics, and the structure is frozen at every temperature. Anharmonicity, the long free paths of sound waves, any electrons' heat and a film's interfaces are left out.", "known_error": "It usually reads low, and it failed its check on films. For about 55 bulk oxide glasses at room temperature, it gave a median 0.8 of the measured value, and 0.65 to 1.1 for eight in ten. About a quarter of those were measured as diffusivities, which we multiplied by our own heat capacities. For 19 oxide and nitride films the median was 0.8 too, but that range was 0.5 to 1.6, and it predicted the changes between one laboratory's films no better than assuming none. In–Zn and In–Ga–Zn oxides read 0.45 to 0.75, and no oxide of Hf or Zr could be checked. Other temperatures are nearly unchecked, and the cold values can be much lower still, as Si₃N₄'s was at 100 K.", "at_300_k_w_per_m_k": 1.37, "along_x_y_and_z_at_300_k_w_per_m_k": [1.34, 1.45, 1.32], "by_temperature_w_per_m_k": {"100 K": 0.576, "150 K": 0.882, "200 K": 1.1, "250 K": 1.26, "300 K": 1.37, "400 K": 1.5, "500 K": 1.58, "600 K": 1.62}}, "dielectric_response": {"method": "Perturbation theory in r²SCAN+rVV10 by our DFT code, on a shifted 2×2×2 mesh, with the ions' part from the harmonic modes at Γ. One soft mode can dominate that part in a cell.", "known_error": "These weren't themselves checked against measurements. In 356 oxide cells both constants were a median 2% above those of a method in VASP, whose static constant erred by about 25% against measured oxides. That one was 1.6 to 1.8 times too high for five of nine films with much La or Zr, and only 0.4 to 0.6 of the four highest measured constants, those of Nb₂O₅, SrTa₂O₆, LaLuO₃ and a bismuth borate.", "electronic_dielectric_constant": 4.3, "static_dielectric_constant": 21.1, "mean_born_charges_e": {"Mg": 2.25, "O": -2.27, "Ti": 4.56}}, "run_times": ["r²SCAN+rVV10 relaxation, perturbation theory with a field and Allen–Feldman sums in our DFT code (98 atoms): 386 s on 16 vCPUs (AMD EPYC)."]}